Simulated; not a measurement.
{"molecule": "HC3N", "what": "The cross section and rate for the ionisation of cyanoacetylene by electrons, with its polarisability, in the gas", "formula": "C3HN", "smiles": "C#CC#N", "about": "Each species is calculated as one molecule in vacuum, in its lowest form found. Molecules are chosen to fill series, and some have never been made.", "series": ["The ions of the acetylenes HC≡CX, in the gas", "The ions of the nitriles XCN, in the gas"], "method": {"structure": "The lowest form found of the neutral, a singlet, from starts that the learned potential OrbMol-v2 proposed. It was relaxed in ωB97X-D3(BJ), in PySCF.", "cross_section": "The binary-encounter-Bethe (BEB) model of Kim and Rudd (Phys. Rev. A 50, 3954), a formula with no fitted constant, on the binding and kinetic energies of Hartree–Fock orbitals from PySCF 2.15.1. Those are in def2-TZVP. The level with the largest share (100%) of the orbital that ωB97X-D3(BJ)'s ion lacks is moved to ωB97M-V's vertical ionisation energy, as is any that lies above that, and the others keep Hartree–Fock's energies, which are often too deep. The rates depend strongly on those levels, so they're rougher than the peak. It's the total over all the ions that a collision gives, but leaves out excitation followed by autoionisation. Orbitals of like energies are listed together.", "on_G₀W₀'s_levels": "The same sum, on ωB97X-D3(BJ)'s orbitals in that basis, with their binding energies from PySCF's G₀W₀ (density-fitted, by analytic continuation), and with no level moved. Each estimates a band of the photoelectron spectrum, without spin–orbit coupling, though beyond about 20 eV a real band often breaks up into satellites. Levels that DFT puts deeper than 40 eV only keep DFT's energies, and are marked so. A level's make-up is Löwdin's, in the free atoms' orbitals.", "dipole_and_polarisability": "ωB97M-V without its VV10 term, in PySCF, with all electrons in x2c-TZVPPall and diffuse functions. The polarisability is the electronic part alone, from the dipole in small static fields."}, "checks_against_measurements": ["On 13 measured peak cross sections of main-group molecules (etchants, CO2 and halides of Si, Ga, Ge and Sn), BEB on Hartree–Fock's levels is off by a mean of 1.54 Å² (20.6%), and it misses the limits that were set beforehand (20% in values, 50% in their differences, and 85% of those with the right sign). Its mean signed error is -9.8%, and its largest is 3.71 Å². Its differences between related molecules are 38% off, and 10 of the 11 that are clearly not zero have the right sign. On those 13, BEB on G₀W₀'s levels is off by 22.7%, and misses the limits too. On 7 more (alcohols, oxides of nitrogen and C2H2), which are too few to judge, the two are off by 12.5% and 20.6%, or 16.1% and 19.5% with a rough value for SiMe4.", "The rates, and the cross sections away from the peak, aren't checked.", "On 240 measured photoelectron bands up to 20 eV, of 50 small closed-shell molecules with no metal (matched in order), G₀W₀ is off by a mean of 0.24 eV (1.6%) and at most 1.0 eV, which passes the limit of 3% that was set beforehand. On 58 measured first bands of closed shells, many with heavy atoms, G₀W₀ is off by a mean of 0.15 eV (1.3%) and at most 0.5 eV, which passes the limit of 3% that was set beforehand. Radicals' aren't checked.", "On 16 measured polarisabilities (of hydrides, halides, three metallocenes and OsO4), ωB97M-V is off by a mean of 0.31 Å³ (3.6%), which passes the limit of 6% that was set beforehand, as do its trends. Its mean signed error is -2.2%, and its largest is 0.93 Å³. Its differences between related molecules are 11% off, and 23 of the 23 that are clearly not zero have the right sign."], "vertical_ionisation_energy_eV": {"ωB97M-V": 11.55, "PBE0-D3(BJ)": 11.49, "r²SCAN-D4": 11.4, "B2GP-PLYP-D3(BJ)": 11.78, "CCSD(T)": 11.85}, "Hartree–Fock_orbitals_[binding_eV,kinetic_eV,electrons]": [[11.7, 34.4, 4, "moved to the ionisation energy"], [14.9, 32.5, 4], [16.1, 55.4, 2], [20.6, 35.5, 2], [24.6, 45.8, 2], [29.8, 49.8, 2], [34.0, 60.7, 2], [307.6, 435.8, 6], [424.6, 602.2, 2]], "BEB_cross_section_Å²": {"12 eV": 0.0793, "15 eV": 0.636, "20 eV": 2.01, "30 eV": 4.09, "50 eV": 6.01, "70 eV": 6.52, "100 eV": 6.47, "200 eV": 5.26, "500 eV": 3.15, "1000 eV": 1.92}, "its_peak": {"eV": 80, "Å²": 6.56}, "BEB_rate_coefficient_for_Maxwellian_electrons_m³_per_s": {"kT = 2 eV": {"value": 9.2e-17, "with_the_methods'_highest_and_lowest_ionisation_energies": [7.8e-17, 1e-16]}, "kT = 3 eV": {"value": 9.3e-16, "with_the_methods'_highest_and_lowest_ionisation_energies": [8.3e-16, 9.8e-16]}, "kT = 5 eV": {"value": 7e-15, "with_the_methods'_highest_and_lowest_ionisation_energies": [6.5e-15, 7.3e-15]}, "kT = 10 eV": {"value": 4e-14, "with_the_methods'_highest_and_lowest_ionisation_energies": [3.9e-14, 4.1e-14]}}, "on_G₀W₀'s_levels": {"G₀W₀_levels_[binding_eV,kinetic_eV,electrons,make-up]": [[11.8, 36.5, 4, "71% C 2p, 26% N 2p"], [14.0, 56.1, 2, "66% N 2p, 28% N 2s"], [14.4, 33.7, 4, "68% C 2p, 26% N 2p"], [18.9, 36.6, 2, "60% C 2p, 27% H 1s"], [22.1, 46.9, 2, "62% C 2p, 26% C 2s"], [26.0, 50.8, 2, "65% C 2s, 26% C 2p"], [29.3, 61.7, 2, "41% N 2s, 33% C 2s"], [281.4, 435.2, 6, "99% C 1s", "DFT's"], [393.0, 601.4, 2, "99% N 1s", "DFT's"]], "BEB_cross_section_Å²": {"12 eV": 0.033, "15 eV": 0.643, "20 eV": 2.12, "30 eV": 4.38, "50 eV": 6.43, "70 eV": 6.96, "100 eV": 6.89, "200 eV": 5.6, "500 eV": 3.35, "1000 eV": 2.04}, "its_peak": {"eV": 80, "Å²": 7.0}, "BEB_rate_coefficient_for_Maxwellian_electrons_m³_per_s": {"kT = 2 eV": 8.7e-17, "kT = 3 eV": 9.3e-16, "kT = 5 eV": 7.3e-15, "kT = 10 eV": 4.3e-14}, "agreement": "Its first level, at 11.79 eV, is 2% above ωB97M-V's vertical ionisation energy. Its peak is 7% above that on Hartree–Fock's levels, and its rate at kT = 3 eV is within 1% of theirs."}, "in_ωB97M-V": {"dipole_moment_D": 3.87, "mean_polarisability_Å³": 5.96}, "atoms_in_ωB97X-D3(BJ)_Å": "C 0.000 0.000 0.000; C 1.188 -0.075 0.126; C 2.564 -0.162 0.272; N 3.706 -0.234 0.393; H -1.059 0.067 -0.112", "run_times": ["ωB97X-D3(BJ) relaxations of a neutral species, with its vibrations, and its single points in four functionals and with spin–orbit coupling, and its ions at that structure, its Hartree–Fock orbitals and its dipole in small fields, in PySCF (5 atoms): 105 s on 4 vCPUs (AMD EPYC).", "ωB97X-D3(BJ) single points of a neutral and its cation, with the neutral's Hartree–Fock orbitals and G0W0 levels, in PySCF (5 atoms): 17 s on 4 vCPUs (AMD EPYC)."]}